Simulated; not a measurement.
{"formula": "La5Rh15B4", "space_group": "P4/mmm", "property": "Bader charges", "method": {"name": "r²SCAN, with Bader's analysis of the density", "program": "our DFT code", "known_error": "In our tests on over 100 crystals, our DFT code's and VASP's mean charges of an element differed by 0.01 e in the median, and by about 0.3 e at most, in perchlorates, where our DFT code's match a calculation with all the electrons."}, "notes": ["Sites are numbered by element in the order of the structure's list, and are given only where an element's atoms differ by 0.05 e or more.", "A Bader charge is not an oxidation state: in a salt it's usually smaller, and in an alloy it also counts how the atoms share the space.", "Our own script averages the atoms' charges, and gives any maximum of the density on a bond between two like atoms of a non-metal or metalloid to those atoms.", "Electrons between the atoms, as in an electride, count as an atom's unless the density has a maximum there."], "caution": "The crystal's structure or ground state is in some doubt; see the notes after the results.", "values": {"mean_charges_e": {"La": 1.46, "Rh": -0.46, "B": -0.11}, "charges_of_unlike_sites_e": {"La1": 1.49, "La2": 1.48, "La3": 1.43, "Rh1": -0.44, "Rh2": -0.49, "Rh3": -0.43, "Rh4": -0.47, "Rh5": -0.46, "Rh6": -0.45}, "mean_basin_volumes_Å3": {"La": 17.9, "Rh": 17.3, "B": 7.1}}, "structure": {"cell": {"a": 4.26, "c": 20.833}, "sites": [["La", "1a", 0, 0, 0], ["La", "2g", 0, 0, 0.2025], ["La", "2g", 0, 0, 0.4047], ["Rh", "1c", 0.5, 0.5, 0], ["Rh", "2e", 0, 0.5, 0.5], ["Rh", "2h", 0.5, 0.5, 0.2052], ["Rh", "2h", 0.5, 0.5, 0.4104], ["Rh", "4i", 0, 0.5, 0.1016], ["Rh", "4i", 0, 0.5, 0.3034], ["B", "2h", 0.5, 0.5, 0.103], ["B", "2h", 0.5, 0.5, 0.3116]], "relaxed_in": "r²SCAN", "starting_structure": "a calculated one from the Materials Project"}, "ground_state": {"method": "r²SCAN", "program": "our DFT code", "energy_above_hull_meV_per_atom": 33, "magnetic_order": "ferromagnetic", "kind_of_order_is_decided_in_this_method": false}, "notes_on_the_results": {"notes": ["The remaining notes are on the crystal's structure and ground state.", "The magnetic order is undecided, since the lowest states are too close to rank with confidence. DFT often gives a metal weak moments that the real one lacks, so this one's may not be real."]}, "run_times": {"this_property": ["Our DFT code, r²SCAN single point with Bader charges (24 atoms, 256 k-points, spin-polarised): 51 s on 16 vCPUs (AMD EPYC)."]}}